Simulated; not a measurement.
{"formula": "Ca2Rh2Sn", "space_group": "P4/mbm", "property": "orbital make-up of the electronic states", "method": {"name": "r²SCAN, with Löwdin's projections of the states", "program": "our DFT code", "known_error": "In our tests on 61 crystals, our DFT code and VASP agreed within 0.05 eV on a centre and 1 point on a share nine times in ten, but another choice of orbitals often changes a share by 10 to 60% of itself, and typically moves a centre by 0.1 eV, or by 0.3 for an early metal's d and 0.7 for a metal's p."}, "notes": ["Our DFT code projects the states on free atoms' orbitals, made orthogonal by Löwdin's method, and our own script averages over energy, so counts and shares are approximate.", "A shell's centre is the mean energy of the middle 80% of its filled states, over all its element's atoms, and its marks are the means around their 10% and 90% points. Its count includes its share of the bonds, so a formally empty shell has one too.", "Energies are from the Fermi level, and states are counted down to −12 eV, or −17 for Sn 5s and Sn 5p. A shell may have gaps between its marks, so its centre is a mean and needn't be a level. Weight in a distant band can pull a mark far out, and the centre too.", "Densities of states are of both spins, and are converged to about 5%, except beside narrow peaks and in dips. Those at the Fermi level are averaged over about 0.1 eV, so beside a steep edge they take in its tail.", "The rest of the states lies in shells that aren't named, such as most elements' outer s, or in no orbital, as between the atoms. Most metals' empty p shells aren't projected on, so their neighbours' counts and shares take in part of that weight.", "The empty d shell of Ca is projected on for the shares, and not for the counts.", "The d shell of Ca is wide enough to take in part of the neighbours' states, so its weight at the Fermi level can be too high.", "These states are calculated without spin–orbit coupling, which would split Sn 5p."], "caution": "The crystal's structure or ground state is in some doubt; see the notes after the results.", "values": {"filled_shells": {"Rh 4d": {"electrons_per_atom": 8.7, "centre_eV": -2.44, "lower_mark_eV": -3.6, "upper_mark_eV": -1.2}, "Sn 5s": {"electrons_per_atom": 1.5, "centre_eV": -8.2, "lower_mark_eV": -8.7, "upper_mark_eV": -4.9}, "Sn 5p": {"electrons_per_atom": 3.2, "centre_eV": -3.12, "lower_mark_eV": -4.5, "upper_mark_eV": -0.7}}, "states_at_the_fermi_level_per_eV_per_atom": 0.67, "mean_states_per_eV_per_atom_in_ranges_from_the_fermi_level": {"−1.5 to 0 eV": 0.59, "−0.3 to 0 eV": 0.48, "0 to 0.3 eV": 0.72, "0 to 1.5 eV": 0.71}, "shares_at_the_fermi_level_percent": {"Rh 4d": 50, "Sn 5p": 17, "Ca 3d": 16, "Sn 5s": 3, "the rest": 15}, "states_at_the_fermi_level_per_eV_per_atom_of_its_element": {"Ca 3d": 0.27, "Rh 4d": 0.84, "Sn 5s": 0.088, "Sn 5p": 0.57}}, "structure": {"cell": {"a": 6.868, "c": 4.56}, "sites": [["Ca", "4g", 0.1735, 0.6735, 0], ["Rh", "4h", 0.366, 0.866, 0.5], ["Sn", "2b", 0, 0, 0.5]], "relaxed_in": "r²SCAN", "starting_structure": "a calculated one from the Open Quantum Materials Database"}, "ground_state": {"method": "r²SCAN", "program": "our DFT code", "energy_above_hull_meV_per_atom": 85, "magnetic_order": "none"}, "notes_on_the_results": {"notes": ["Within 1.5 eV of the Fermi level the density of states, per eV and atom and averaged over about 0.1 eV, is highest (1.75) at the lower end of that range. Within 1.5 eV of the Fermi level it is lowest (0.23) at −0.60 eV.", "The remaining notes are on the crystal's structure and ground state.", "Another structure of this formula, one from OQMD in space group C2/c, lies 81 meV per atom below the crystal."]}, "run_times": {"this_property": ["Our DFT code, r²SCAN single point with density of states, 2 runs (10 atoms, 200 k-points, 1,500-point k-mesh for the density of states): 11 to 20 s each on 16 vCPUs.", "Of these, the runs added for the analysis of the shells (methods run: r²SCAN) used 2.9 vCPU-minutes.", "Of these, the runs added for the analysis of the Fermi level (methods run: r²SCAN) used 5.3 vCPU-minutes.", "A calculation may also rest on runs that weren't added for it."]}}